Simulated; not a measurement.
{"formula": "TlPbInCl6", "space_group": "P312", "property": "relaxed structure and formation energy", "method": {"name": "r²SCAN+rVV10", "program": "dft"}, "notes": ["A learned potential took the relaxation's first steps, and DFT finished it. No distortion of lower symmetry was looked for, except any that an order of spins or orbitals brings, so the crystal may be unstable against one.", "The values with spin–orbit coupling rest on a further run, with no atom moved. All the others leave it out. In our tests on four compounds of Pb, formation energies lay 0.12 eV per atom below measured enthalpies on average without the coupling, and 0.03 below with it.", "The hull is built from a list of measured and predicted phases of these elements, in the same method. Most of those were relaxed by a learned potential and then loosely by DFT, which in a few left the potential's cell as it was.", "Without spin–orbit coupling, which lowers free atoms of Tl, Pb, Bi and Po, the cohesive energy is too high.", "The formation energy is relative to hcp Tl, fcc Pb, fcc In and Cl₂ molecules.", "Our list of phases has no other structure of this formula, so none was compared.", "Without spin–orbit coupling, the gap in r²SCAN+rVV10 of a halide of Tl or Pb is typically about 10% too narrow.", "With spin–orbit coupling a gap in r²SCAN+rVV10 is usually too narrow, so it needn't be nearer the real one than the gap without."], "structure": {"cell": {"a": 7.129, "c": 6.45}, "sites": [["Tl", "1a", 0, 0, 0], ["Pb", "1d", "1/3", "2/3", 0.5], ["In", "1f", "2/3", "1/3", 0.5], ["Cl", "6l", 0.387, 0.0376, 0.7303]], "relaxed_in": "r²SCAN+rVV10", "before_relaxation": {"source": "a calculated one from the Alexandria database", "space_group": "P312", "cell": {"a": 7.209, "c": 6.815}, "sites": [["Tl", "1a", 0, 0, 0], ["Pb", "1d", "1/3", "2/3", 0.5], ["In", "1f", "2/3", "1/3", 0.5], ["Cl", "6l", 0.3846, 0.0371, 0.7192]]}}, "values": {"formation_energy_eV_per_atom": -1.373, "energy_above_hull_meV_per_atom": 51, "cohesive_energy_eV_per_atom": 3.15, "band_gap_eV": 3.38, "gap_is_direct": false, "least_direct_gap_eV": 3.53, "density_g_per_cm3": 4.32, "volume_Å3_per_atom": 31.55, "magnetic_order": "none", "formation_energy_with_spin_orbit_eV_per_atom": -1.316, "band_gap_with_spin_orbit_eV": 3.22, "least_direct_gap_with_spin_orbit_eV": 3.37, "dimensions_of_bonding": 3, "is_polar": false, "nearest_neighbours_Å": {"In–Cl": 2.53, "Pb–Cl": 2.89, "Tl–Cl": 3.16}, "neighbours": {"Tl": "6 Cl at 3.16 Å [TlCl₆ octahedron, angles 82 to 94°]", "Pb": "6 Cl at 2.89 Å [PbCl₆ octahedron, angles 75 to 96°]", "In": "6 Cl at 2.53 Å [InCl₆ octahedron, angles 88 to 94°]", "Cl": "1 In at 2.53 Å, 1 Pb at 2.89 Å and 1 Tl at 3.16 Å"}, "lowest_mixture_of_other_formulas": [{"formula": "Tl3InCl6", "space_group": "P4_2/m", "share_of_atoms": 0.37, "formation_energy_eV_per_atom": -1.358, "structure_is_by_analogy": true}, {"formula": "PbCl2", "space_group": "Pnma", "share_of_atoms": 0.333, "formation_energy_eV_per_atom": -1.464, "structure_is_from": "the Materials Project"}, {"formula": "InCl3", "space_group": "C2/m", "share_of_atoms": 0.296, "formation_energy_eV_per_atom": -1.461, "structure_is_by_analogy": true}], "energy_above_that_mixture_meV_per_atom": 51}, "notes_on_the_results": {"notes": ["Through its 6 Cl, Tl shares corners with 6 Pb and 6 In. Through its 6 Cl, Pb shares edges with 3 In, and corners with 6 Tl. Through its 6 Cl, In shares edges with 3 Pb, and corners with 6 Tl.", "No moments survive from a start with parallel spins.", "The band gap is indirect, from Γ to a point near k = (0.67, −0.33, 0.29). The least direct gap lies at a point near k = (0.67, −0.33, 0.24). Here k is in the reciprocal axes of the conventional cell."], "on_the_method": {"known_error": "On compounds with a large volume per atom in our tests, it missed measured formation enthalpies by 0.06 eV per atom and volumes by 1.7% on average. Its competing phases and elements may have used any of our builds. Put on one zero, their energies agreed within 0.13 meV per atom in nine of ten, but about one magnetic run in fifty ended in another state."}}, "run_times": {"relaxation_and_ground_state": ["The learned potential PET-MAD, first guess at the structure, which DFT may not use (9 atoms): 9 s on 4 vCPUs (Intel Xeon).", "r²SCAN+rVV10 single point, 2 runs (9 atoms): 5 s (3×3×3 k-mesh) and 14 s (4×4×4 k-mesh, spin-polarised) on 4 vCPUs (AMD EPYC).", "r²SCAN+rVV10 relaxation, 2 runs (9 atoms, 4×4×4 k-mesh): 13 s (2 steps) and 17 s (7 steps) on 4 vCPUs.", "r²SCAN+rVV10 relaxation (9 atoms, 150 k-points, 2 steps): 5 s on 16 vCPUs (AMD EPYC).", "r²SCAN+rVV10 single point with band energies, 2 runs (9 atoms, 4×4×4 k-mesh): 7 s (bands at 10 k-points) and 14 s (bands at 49 k-points) on 4 vCPUs (AMD EPYC).", "r²SCAN+rVV10+SOC single point with band energies, 2 runs (9 atoms, 3×3×3 k-mesh): 7 s (bands at 12 k-points) and 7 s (with a search for the band edges over many further k-points) on 16 vCPUs (AMD EPYC).", "Together these used 10 vCPU-minutes."]}}